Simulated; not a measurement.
{"formula": "Ba2SrSc2O6", "space_group": "I4/mmm", "property": "large polarons", "method": {"name": "r²SCAN, by Fröhlich's model and Feynman's solution of it, from the band masses, the Born charges and the vibrations at Γ", "program": "dft", "known_error": "In our tests on six simple semiconductors and halides, the electrons' coupling lay within 20% of the value that follows from measurements in five (listed by Devreese, arXiv:cond-mat/0004497) and was half of it in CuCl (whose measured phonon we took from memory), and holes, edges of d or f bands and compounds of Pb, Bi or Po weren't tested."}, "notes": ["Masses are in electron masses, at the polar phonons' energy from each band edge, and α is the Fröhlich coupling. The model leaves out short-range forces, which can trap a carrier whatever its α.", "Here k is in the reciprocal vectors of the cell that is given.", "The remaining notes are on the crystal's structure and ground state.", "The gap in r²SCAN is typically 20 to 30% too narrow, by our tests."], "caution": "Some of these results are doubtful; see the notes after them.", "values": {"electron_frohlich_coupling": 4.45, "electron_polaron_binding_meV": 268, "electron_polaron_mass_m_e": null, "hole_frohlich_coupling": 4.24, "hole_polaron_binding_meV": 256, "hole_polaron_mass_m_e": null, "mean_longitudinal_polar_phonon_meV": 58}, "structure": {"cell": {"a": 4.109, "c": 20.813}, "sites": [["Ba", "4e", 0, 0, 0.1801], ["Sr", "2a", 0, 0, 0], ["Sc", "4e", 0, 0, 0.4031], ["O", "4e", 0, 0, 0.3082], ["O", "8g", 0, 0.5, 0.079]], "relaxed_in": "r²SCAN", "starting_structure": "a calculated one from the Open Quantum Materials Database"}, "ground_state": {"method": "r²SCAN", "program": "dft", "energy_above_hull_meV_per_atom": 0, "magnetic_order": "none"}, "notes_on_the_results": {"notes": ["ε∞ is 3.95 and ε₀ is 17.9, and 1/ε∞ − 1/ε₀, as a mean over directions, is 0.197. The longitudinal polar modes that screen most lie between 26 and 81 meV. One mean stands for them only roughly.", "Electrons, at the zone-boundary point k = (0.5, 0.5, 0): the conductivity mass is 1.4, and α uses ⟨√m⟩² = 2.0. Summed over the polar modes, α is 4.45, and with a mean phonon of 56 meV the length √(ħ/2mω) is 5.8 Å. The polaron is bound by 268 meV, and its mass is 12. With the band's anisotropy, the coupling is taken to add to the polaron's mass as α = 6.30 would in a round band. By direction and band, the masses run from about 0.88 to 47 or more, so one mass stands for them only roughly. The polaron's mass counts as no value, since at so strong a coupling it rises steeply with any error in α, and the carrier may trap itself.", "Holes, at the zone-boundary point k = (0.5, 0.5, 0.5): the conductivity mass is 1.5, and α uses ⟨√m⟩² = 1.8. Summed over the polar modes, α is 4.24, and with a mean phonon of 57 meV the length √(ħ/2mω) is 6.0 Å. The polaron is bound by 256 meV, and its mass is 9.7. With the band's anisotropy, the coupling is taken to add to the polaron's mass as α = 5.93 would in a round band. By direction and band, the masses run from about 0.92 to 13 or more, so one mass stands for them only roughly. The polaron's mass counts as no value, since at so strong a coupling it rises steeply with any error in α, and the carrier may trap itself."]}, "run_times": {"this_property": ["r²SCAN DFPT Γ-point phonons, permittivity and Born charges with their ground state (11 atoms, 64 k-points, further k-points of its own for the field's response): 19 s on 16 vCPUs (AMD EPYC).", "r²SCAN single point with band energies, 2 runs (11 atoms, 64 k-points): 11 s (bands at 49 k-points) and 12 s (bands at 42 k-points) on 4 vCPUs (AMD EPYC).", "Together these used 6.6 vCPU-minutes."]}}